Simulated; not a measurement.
{"formula": "LaAg2", "space_group": "Imma", "property": "Bader charges", "method": {"name": "r²SCAN, with Bader's analysis of the density", "program": "our DFT code", "known_error": "In our tests on over 100 crystals, our DFT code's and VASP's mean charges of an element differed by 0.01 e in the median, and by about 0.3 e at most, in perchlorates, where our DFT code's match a calculation with all the electrons."}, "notes": ["A Bader charge is not an oxidation state: in a salt it's usually smaller, and in an alloy it also counts how the atoms share the space.", "Our own script averages the atoms' charges, and gives any maximum of the density on a bond between two like atoms of a non-metal or metalloid to those atoms.", "Electrons between the atoms, as in an electride, count as an atom's unless the density has a maximum there."], "caution": "The crystal's structure or ground state is in some doubt; see the notes after the results.", "values": {"mean_charges_e": {"La": 1.45, "Ag": -0.73}, "mean_basin_volumes_Å3": {"La": 23.9, "Ag": 24.6}}, "structure": {"cell": {"a": 4.805, "b": 7.385, "c": 8.255}, "sites": [["La", "4e", 0, 0.25, 0.0339], ["Ag", "8h", 0, 0.0414, 0.6653]], "relaxed_in": "r²SCAN", "starting_structure": "a calculated one from the Materials Project"}, "ground_state": {"method": "r²SCAN", "program": "our DFT code", "energy_above_hull_meV_per_atom": 0, "magnetic_order": "none"}, "notes_on_the_results": {"notes": ["The remaining notes are on the crystal's structure and ground state.", "Learned potentials relaxed some other structures of this formula and put them higher, and DFT didn't calculate them, so one may still be lower."]}, "run_times": {"this_property": ["Our DFT code, r²SCAN single point with Bader charges (6 atoms, 576 k-points): 10 s on 4 vCPUs (AMD EPYC)."]}}